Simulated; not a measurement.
{"formula": "BaOs4Sb12", "space_group": "Im-3", "property": "Mössbauer parameters", "of": {"nucleus": "121Sb"}, "method": {"name": "r²SCAN", "program": "dft", "known_error": "In our tests its isomer shifts missed 16 measured ones by 0.5 mm/s on average, and its quadrupole couplings missed 83 measured ones of various elements, three of them Sb's, by 10% in the median."}, "notes": ["The parameters are for atoms at rest. Velocities are for the γ ray of 37.13 keV. The coupling is eQVzz, for the ground level's tabulated quadrupole moment Q of −543 mb (Stone, IAEA, INDC(NDS)-0833, 2021).", "The isomer shift is against InSb, from the density at the nucleus by a straight line that is fitted to the measured shifts of 16 sites. In our tests that line put InSb itself at +0.47 mm/s, and not at zero. How well it ranks similar crystals hasn't been tested.", "Spin–orbit coupling is left out, which can move the gradients at and beside Os and Sb. In our tests it moved some heavy elements' by next to nothing, and Bi's in Bi₂Se₃ by over half."], "values": {"sites": {"Sb": {"isomer_shift_mm_per_s": -0.01, "quadrupole_coupling_mm_per_s": 8.66, "Vzz_1e21_V_per_m2": -19.7, "asymmetry": 0.48, "Vzz_axis": "along ⟨100⟩"}}}, "structure": {"cell": {"a": 9.402}, "sites": [["Ba", "2a", 0, 0, 0], ["Os", "8c", 0.25, 0.25, 0.25], ["Sb", "24g", 0, 0.1586, 0.3433]], "relaxed_in": "r²SCAN", "starting_structure": "a calculated one from the Materials Project"}, "ground_state": {"method": "r²SCAN", "program": "dft", "energy_above_hull_meV_per_atom": 0, "magnetic_order": "none"}, "notes_on_the_results": {"notes": ["By Löwdin's projections, Sb's valence shell holds 1.64 s and 3.26 p electrons, of which the p orbital along the axis of Vzz holds 1.19 electrons, and the two across it 1.04 each on average. These counts move charge from anions to cations, so they compare only between sites with like neighbours, and to about 0.03 electron. In our tests an imbalance of under 0.2 electron followed the gradient poorly. In a few test crystals an s electron was worth about −19 mm/s of shift, and a p electron +1.", "The remaining notes are on the crystal's structure and ground state.", "The ground state's Fermi level lies about 0.8 eV below a gap of about 0.8 eV, with 2 holes between them for every 17 atoms."]}, "run_times": {"this_property": ["r²SCAN single point with electric field gradients (17 atoms, 8×8×8 k-mesh): 16 s on 16 vCPUs (AMD EPYC).", "r²SCAN single point with electric field gradients (17 atoms, 6×6×6 k-mesh): 21 s on 4 vCPUs (AMD EPYC).", "r²SCAN single point (17 atoms, 6×6×6 k-mesh): 38 s on 4 vCPUs (AMD EPYC).", "Together these used 8.2 vCPU-minutes."]}}